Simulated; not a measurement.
{"formula": "ZrO2", "space_group": "P2_1/c", "property": "point defect", "of": {"defect": "Pb on Zr's site"}, "method": {"name": "HSE06 supercell at one k-point, with the atoms relaxed from where r²SCAN left them after a search in PBEsol, and corrected for its size, with r²SCAN's changes of energy in a larger supercell of 144 atoms", "program": "VASP 6.6.1, with our DFT code for the band gap and the permittivities, and pydefect 0.10.1 for the correction", "known_error": "This sort of defect wasn't checked systematically, but donors' levels deeper than 0.1 eV were 0.3 eV from measured ones on average, and anion vacancies' 0.5 eV; those tests had no larger supercell and no relaxation in the hybrid. This method failed a later check on impurities of many sorts, though it would have passed without the cases in Ge. It missed 11 of 52 measured levels, and we allowed at most a fifth. With each missed one put at a band edge, it was off by 17% of the gap on average, and a guess of mid-gap by 24%. That leaves out 54 more, which it hadn't settled or hadn't been run for. Of the 33 in hosts other than Ge it missed 2, and was off by 9%, against that guess's 24%."}, "notes": ["Charges from +2 to −2 were calculated, in a supercell of 72 atoms whose images lie 9.6 Å apart. There, at one mean-value k-point, away from Γ, VASP relaxed 48 defect structures with PBEsol, and then, with r²SCAN, the best at each charge that the defect held. A relaxation stops, often at its first step in the second functional, once it is predicted to gain under 4 meV more in the first or 8 meV in the second, and that gain is counted. One that runs out of steps may have up to 50 meV left. The size correction (after Kumagai and Oba) uses a static permittivity of 17 to 23 by axis.", "Spin–orbit coupling is left out, and could move a level in the 6p shell of Pb by half an eV or more, though hardly one in its 6s shell.", "An electron that might trap itself beside it wasn't sought. This Pb has no valence electron left to give once the defect's charge is 0, so at +2 the further holes are on the host's atoms. Only the nearest neighbours are listed, so longer bonds may be left out.", "The remaining notes are on the crystal's structure and ground state.", "The gap in r²SCAN is typically 20 to 30% too narrow, by our tests."], "caution": "Some of these results are doubtful; see the notes after them.", "values": {"host_band_gap_eV": 5.26, "stable_charges": null, "transition_levels": [{"charges": "+2/0", "above_valence_band_eV": null, "below_conduction_band_eV": null}, {"charges": "0/-2", "above_valence_band_eV": 3.04, "below_conduction_band_eV": 2.22}]}, "structure": {"cell": {"a": 5.154, "b": 5.225, "c": 5.332, "beta": 99.41}, "sites": [["Zr", "4e", 0.2239, 0.0422, 0.2903], ["O", "4e", 0.0503, 0.7427, 0.5222], ["O", "4e", 0.4313, 0.1674, 0.6551]], "relaxed_in": "r²SCAN", "starting_structure": "a measured one from the Crystallography Open Database"}, "ground_state": {"method": "r²SCAN", "program": "our DFT code", "energy_above_hull_meV_per_atom": 0, "magnetic_order": "none"}, "notes_on_the_results": {"notes": ["VASP then relaxed the perfect cell and six of the defect's structures in HSE06, on the same lattice. The perfect cell's atoms moved by up to 0.01 Å, which gained 0.03 eV, and the defect's structures were given the same moves beforehand. The valence-band top is the perfect cell's highest level, moved by r²SCAN's step from its k-point to the true top. The gap of 5.26 eV is HSE06's by our DFT code on r²SCAN's structure, plus the 0.05 eV by which relaxing widened it at the cell's k-point.", "The study in r²SCAN has these doubts. At a charge of +2, but for the move of the valence-band top to HSE06's, holes are bound hardly more deeply than in the perfect crystal, if at all, and may lie on the host. So that charge isn't counted. Whether a charge more positive than 0 is stable isn't known, since that turns on an energy that this method can't give. The hybrid started only from its structures, so a level beside a charge of +2 isn't settled here either.", "With r²SCAN, VASP also relaxed the states that are stable or nearly so in a larger supercell, of 144 atoms whose images lie 12.5 Å apart, and corrected them likewise. That changed their energies by +0.13 eV at +2, +0.01 eV at +1, −0.01 eV at 0, −0.04 eV at −1 and −0.09 eV at −2. HSE06 wasn't run in that cell, and its energies at those charges are given the same changes.", "As the Fermi level rises through the gap, the defect's charge seems to go from +2 to 0, then −2. (+2/0) isn't settled, and came out 0.56 eV above the valence-band top and 4.69 eV below the conduction-band bottom. It takes more than one electron at once (negative U), and there the charge +1 lies 0.30 eV higher. (0/−2) lies 3.04 eV above the valence-band top and 2.22 eV below the conduction-band bottom. It takes more than one electron at once (negative U), and there the charge −1 lies 0.17 eV higher.", "Counting from the valence-band top, the study from r²SCAN's energies, in HSE06's gap of 5.21 eV on r²SCAN's structure, has (+2/0) at 0.44 eV; (0/−2) at 3.03 eV. Not all of that study's levels are settled.", "At a charge of 0, it has 7 O at 2.11 to 2.36 Å, where Zr had 7 O at 2.05 to 2.27 Å. At a charge of −2, it has 7 O at 2.25 to 2.56 Å, where Zr had 7 O at 2.05 to 2.27 Å. At a charge of +2, it has 7 O at 2.08 to 2.46 Å, where Zr had 7 O at 2.05 to 2.27 Å, and one O atom has moved 1.1 Å off its site, and two O have formed a bond of 1.48 Å.", "The defect's own relaxation in HSE06 gained 0.04 eV at +2, 0.03 eV at +1, 0.01 eV at 0, 0.01 eV at −1 and 0.01 eV at −2.", "The following capture's numbers are only for information, and aren't settled, since one of its two states isn't counted as stable. At a charge of −2 the defect can capture a hole from the valence-band top, which frees 2.87 eV. The atoms then move, by 1.6 amu^½ Å in mass-weighted distance, and give 0.97 eV to phonons, so the emission peaks at 1.90 eV. Of that relaxation, 0.28 eV is the correction for the cell's size, mostly for the ions' polarisation beyond it. The motion and its forces are only those within the cell. By the forces that set off that motion, the phonons' mean energy is 66 meV, and so the Huang–Rhys factor is 15. That makes the band 0.59 eV wide at half its height in the cold, and 0.64 eV at 300 K. The two states' parabolas cross 0.94 eV up, which is the classical barrier to capture without light. Any error in HSE06's gap passes into these energies. This capture is at the level (−1/−2), 2.87 eV above the valence-band top and 2.39 eV below the conduction-band bottom. That isn't among the levels above, since the state at a charge of −1 misses being stable by 0.17 eV where it comes nearest. In that state, with one unpaired electron and 38% of the atoms' spin on one Pb, it has 7 O at 2.18 to 2.47 Å, where Zr had 7 O at 2.05 to 2.27 Å.", "HSE06 often makes so wide a gap too narrow, by a few tenths of an eV or, in the widest, by over 2 eV, so levels may lie further from one edge or both than is given, and one just inside the true gap may be missed.", "This defect has no settled list of stable charges in HSE06 or DD-RSH-CAM, so the functionals aren't compared on those, or on whether it has donor or acceptor levels. The one level that can be compared is (0/−2): r²SCAN, HSE06 and DD-RSH-CAM put it 58%, 58% and 59% of the way up their gaps, and differ by 1% of the gap. Levels that aren't settled in HSE06 or DD-RSH-CAM are left out of this comparison, and the functionals may differ more on those. These results aren't independent: each hybrid starts from r²SCAN's structures and spins and tries no other charge, and r²SCAN takes HSE06's band edges.", "Across a series of dopants on Zr's site in this crystal, r²SCAN, HSE06 and DD-RSH-CAM mostly agree on the trend of the levels that all three give as values. Among 13 dopants, 30 pairs of those levels have the same charges and lie at least 5% of the gap apart in some functional, and all three put 29 of these pairs in the same order. That leaves out any level that one of them doesn't settle, on which they may agree less. On whether a dopant can turn positive, negative, both or neither anywhere in the gap, they agree for 10 of the 10 whose stable charges all three give."]}, "run_times": {"this_property": ["Our DFT code, r²SCAN single point (12 atoms, 72 k-points): 8 s on 4 vCPUs (AMD EPYC).", "Our DFT code, HSE06 single point with band energies (12 atoms, 40 k-points, bands at 5 k-points): 29 s on 16 vCPUs (AMD EPYC).", "Our DFT code, r²SCAN single point with band energies (12 atoms, 126 k-points, bands at 4 k-points): 7 s on 4 vCPUs (AMD EPYC).", "Our DFT code, r²SCAN DFPT Γ-point phonons, permittivity and Born charges with their ground state (12 atoms, 72 k-points, further k-points of its own for the field's response): 28 s on 16 vCPUs (Intel Xeon).", "pydefect, finite-size charge corrections, 68 runs: 1 to 4 s each on 4 vCPUs (AMD EPYC), summing to 2.5 min.", "Its runs, timed or not, include those on the perfect crystal, and the semilocal search for the defect's structures."]}}